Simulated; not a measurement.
{"formula": "TiO2", "space_group": "Pnma", "property": "Bader charges", "method": {"name": "r²SCAN, with Bader's analysis of the density", "program": "our DFT code", "known_error": "In our tests on over 100 crystals, our DFT code's and VASP's mean charges of an element differed by 0.01 e in the median, and by about 0.3 e at most, in perchlorates, where our DFT code's match a calculation with all the electrons."}, "notes": ["Sites are numbered by element in the order of the structure's list, and are given only where an element's atoms differ by 0.05 e or more.", "A Bader charge is not an oxidation state: in a salt it's usually smaller, and in an alloy it also counts how the atoms share the space.", "Our own script averages the atoms' charges, and gives any maximum of the density on a bond between two like atoms of a non-metal or metalloid to those atoms.", "The remaining notes are on the crystal's structure and ground state.", "A crystal with this formula and space group has been made, but this one began from another, predicted structure, and needn't have the same arrangement of atoms.", "In a wide-gap oxide of Ti, V, Nb, Ta, Mo or W, the gap in r²SCAN is typically 0 to 15% below the measured edge of absorption, by our tests."], "caution": "The crystal's structure or ground state is in some doubt; see the notes after the results.", "values": {"mean_charges_e": {"Ti": 2.33, "O": -1.16}, "charges_of_unlike_sites_e": {"O1": -1.22, "O2": -1.11}, "mean_basin_volumes_Å3": {"Ti": 7.8, "O": 17.5}}, "structure": {"cell": {"a": 5.857, "b": 3.723, "c": 9.036}, "sites": [["Ti", "4c", 0.0061, 0.25, 0.1356], ["O", "4c", 0.5359, 0.25, 0.5829], ["O", "4c", 0.2736, 0.25, 0.2265]], "relaxed_in": "r²SCAN", "starting_structure": "a calculated one from the Open Quantum Materials Database"}, "ground_state": {"method": "r²SCAN", "program": "our DFT code", "energy_above_hull_meV_per_atom": 67, "magnetic_order": "none"}, "notes_on_the_results": {"notes": ["The basins leave out 13% of the cell, where the density is under 0.001 electrons per bohr³.", "The remaining notes are on the crystal's structure and ground state.", "The crystal's relaxation moved far from the starting structure.", "The crystal lies 67 meV per atom above another structure of this formula, a measured one (COD 7206075) in space group I4_1/amd."]}, "run_times": {"this_property": ["Our DFT code, r²SCAN single point with Bader charges (12 atoms, 210 k-points): 14 s on 4 vCPUs (AMD EPYC)."]}}